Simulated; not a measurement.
{"formula": "CsEuPSe4", "space_group": "P2_1/m", "property": "refractive index and optical absorption", "method": {"name": "r²SCAN+rVV10 by independent particles, moved to HSE06's gap, without excitons, local fields, phonons or spin–orbit coupling", "program": "dft", "known_error": "Our tests don't cover a spectrum that fails its checks."}, "notes": ["The remaining notes are on the crystal's structure and ground state.", "r²SCAN can make the volume of a compound of divalent Eu 5% too small.", "r²SCAN puts europium's filled 4f states too high, so the real gap may be much wider than r²SCAN's.", "r²SCAN+rVV10 can choose the wrong magnetic order, or give one to a crystal that really has none."], "caution": "Some of these results are doubtful; see the notes after them.", "values": {"refractive_index_at_589_nm": null, "onset_of_direct_absorption_at_1_per_μm_eV": null}, "structure": {"cell": {"a": 6.601, "b": 7.06, "c": 9.856, "beta": 110.82}, "sites": [["Cs", "2e", 0.2116, 0.25, 0.422], ["Eu", "2e", 0.2795, 0.25, 0.9608], ["P", "2e", 0.6815, 0.25, 0.812], ["Se", "2e", 0.8744, 0.25, 0.0471], ["Se", "2e", 0.8841, 0.25, 0.6772], ["Se", "4f", 0.4691, 0.5033, 0.7709]], "relaxed_in": "r²SCAN+rVV10", "starting_structure": "a calculated one from the Open Quantum Materials Database"}, "ground_state": {"method": "r²SCAN+rVV10", "program": "dft", "energy_above_hull_meV_per_atom": 0, "magnetic_order": "antiferromagnetic", "kind_of_order_is_decided_in_this_method": false}, "notes_on_the_results": {"notes": ["The unshifted direct gap is under 0.15 eV. The dipoles grow as one over that gap, and a shift doesn't shrink them, so the absorption near the edge can be far too high. So none of the figures in these notes is given as a value.", "Optical spectrum by independent particles, in the DFT code with r²SCAN+rVV10, without excitons, local fields, phonons or spin–orbit coupling. Every transition is moved up by 1.39 eV, which makes the least direct gap 1.48 eV, as in HSE06. That is also its band gap.", "The transition across r²SCAN+rVV10's least direct gap is forbidden or nearly so: its Kane energy 2|p|²/m is under 0.01 eV. The first one at that point whose mean Kane energy is 1 eV or more lies 2.36 eV higher.", "Averaged over polarisations, absorption reaches 1 per μm (10⁴ cm⁻¹) at 1.59 eV, which is 0.11 eV above the band gap of 1.48 eV, and 10 per μm at 1.89 eV. At 589 nm (2.10 eV) it is 16 per μm.", "Some polarisation reaches 1 per μm at 1.49 eV, and at 1.60 eV all of them do, a spread of 0.10 eV. The first polarisation lies along b and the last along b, 0° apart. In between, the strongest absorption falls back to 0.72 per μm, at 1.54 eV.", "Up to 8 eV, the mean ε₂, smoothed by 0.1 eV, has peaks of 3.0 at 2.0 eV and 0.87 at 3.2 eV.", "With the ions held, the mean permittivity is 5.45 in the static limit, for a long-wave index of 2.34 and a birefringence of 0.202. At 589 nm the mean refractive index is 2.19 (2.21 along b, 2.13 at 49° from c and 2.33 at 28° from a), with a birefringence of 0.193. That photon's energy lies above the direct gap, so the index there is the real part of a complex one, and can change fast with the wavelength. The mean index doesn't rise from 656 nm to 486, where it is 2.55 and 2.05, so it has no Abbe number.", "Sunlight (AM1.5G) offers 29.8 mA/cm² above the band gap of 1.48 eV, of which a film 500 nm thick on a mirror, with no reflection at its front, absorbs 25.3. With only the radiative loss of a perfect absorber with that gap, the film's efficiency would be 27.4%.", "The shift exceeds the gap that it corrects, so the strength of the absorption near the edge is uncertain. In a magnet one shift for all transitions is crude, and those within an ion's own shell, which colour many such crystals, are missing. Local fields, which are strong in a molecule or a molecular ion, would lower the index most along its bonds, and can halve the birefringence. r²SCAN+rVV10 misplaces the f levels of Eu, so the transitions from or to them are unreliable.", "The remaining notes are on the crystal's structure and ground state.", "The magnetic order is undecided, since the lowest states are too close to rank with confidence."]}, "run_times": {"this_property": ["HSE06 single point with band energies (28 atoms, 12 k-points, bands at 7 k-points, spin-polarised): 1.9 min on 32 vCPUs (Intel Xeon).", "r²SCAN+rVV10 single point with independent-particle optics (28 atoms, 120 k-points, 387 bands, k·p interpolation between the k-points, spin-polarised): 6.0 min on 16 vCPUs (AMD EPYC).", "r²SCAN+rVV10 single point with independent-particle optics (28 atoms, 120 k-points, 1 k-point for the optics, 85 empty bands, spin-polarised): 14 min on 16 vCPUs (Intel Xeon).", "Together these used 6.5 vCPU-hours."]}}